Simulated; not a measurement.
{"formula": "LaPd5Ga7", "space_group": "Imm2", "property": "orbital make-up of the electronic states", "method": {"name": "r²SCAN, with Löwdin's projections of the states", "program": "our DFT code", "known_error": "In our tests on 61 crystals, our DFT code and VASP agreed within 0.05 eV on a centre and 1 point on a share nine times in ten, but another choice of orbitals often changes a share by 10 to 60% of itself, and typically moves a centre by 0.1 eV, or by 0.3 for an early metal's d and 0.7 for a metal's p."}, "notes": ["Our DFT code projects the states on free atoms' orbitals, made orthogonal by Löwdin's method, and our own script averages over energy, so counts and shares are approximate.", "A shell's centre is the mean energy of the middle 80% of its filled states, over all its element's atoms, and its marks are the means around their 10% and 90% points. Its count includes its share of the bonds, so a formally empty shell has one too.", "Energies are from the Fermi level, and states are counted down to −12 eV, or −17 for La 5d, Ga 4s and Ga 4p. A shell may have gaps between its marks, so its centre is a mean and needn't be a level. Weight in a distant band can pull a mark far out, and the centre too.", "Densities of states are of both spins, and are converged to about 5%, except beside narrow peaks and in dips. Those at the Fermi level are averaged over about 0.1 eV, so beside a steep edge they take in its tail.", "The rest of the states lies in shells that aren't named, such as most elements' outer s, or in no orbital, as between the atoms. Most metals' empty p shells aren't projected on, so their neighbours' counts and shares take in part of that weight.", "The d shell of La is wide enough to take in part of the neighbours' states, so its weight in the filled states and at the Fermi level can be too high.", "The f shell of La is empty in the free atom, so its count is mixed in from other states, and its weight in the filled states and at the Fermi level depends much on the projection."], "structure": {"cell": {"a": 5.459, "b": 9.174, "c": 8.701}, "sites": [["La", "2a", 0, 0, 0], ["Pd", "2b", 0, 0.5, 0.2797], ["Pd", "8e", 0.2481, 0.2687, 0.7531], ["Ga", "2a", 0, 0, 0.366], ["Ga", "2a", 0, 0, 0.6523], ["Ga", "2b", 0, 0.5, 0.7502], ["Ga", "4d", 0, 0.2977, 0.4941], ["Ga", "4d", 0, 0.3496, 0.0238]], "relaxed_in": "r²SCAN", "starting_structure": "a calculated one from the Alexandria database"}, "values": {"filled_shells": {"La 5d": {"electrons_per_atom": 2.2, "centre_eV": -2.8, "lower_mark_eV": -7.1, "upper_mark_eV": -0.3}, "La 4f": {"electrons_per_atom": 0.2, "centre_eV": -2.19, "lower_mark_eV": -5.1, "upper_mark_eV": -0.3}, "Pd 4d": {"electrons_per_atom": 9.2, "centre_eV": -3.52, "lower_mark_eV": -5.4, "upper_mark_eV": -1.9}, "Ga 4s": {"electrons_per_atom": 1.1, "centre_eV": -6.5, "lower_mark_eV": -9.6, "upper_mark_eV": -1.8}, "Ga 4p": {"electrons_per_atom": 2.0, "centre_eV": -3.61, "lower_mark_eV": -8.1, "upper_mark_eV": -0.5}}, "states_at_the_fermi_level_per_eV_per_atom": 0.37, "mean_states_per_eV_per_atom_in_ranges_from_the_fermi_level": {"−1.5 to 0 eV": 0.44, "−0.3 to 0 eV": 0.41, "0 to 0.3 eV": 0.37, "0 to 1.5 eV": 0.33}, "shares_at_the_fermi_level_percent": {"Ga 4p": 41, "Pd 4d": 31, "La 5d": 14, "Ga 4s": 7, "La 4f": 1, "the rest": 5}, "states_at_the_fermi_level_per_eV_per_atom_of_its_element": {"La 5d": 0.69, "La 4f": 0.057, "Pd 4d": 0.3, "Ga 4s": 0.049, "Ga 4p": 0.29}}, "ground_state": {"method": "r²SCAN", "program": "our DFT code", "energy_above_hull_meV_per_atom": 109, "magnetic_order": "none"}, "notes_on_the_results": {"notes": ["Within 1.5 eV of the Fermi level the density of states, per eV and atom and averaged over about 0.1 eV, is highest (0.51) at −0.80 eV. Within 1.5 eV of the Fermi level it is lowest (0.28) at +1.20 eV."]}, "run_times": {"this_property": ["Our DFT code, r²SCAN single point with density of states (13 atoms, 8×8×8 k-mesh, 14×14×14 k-mesh for the density of states): 2.2 min on 16 vCPUs (Intel Xeon)."]}}